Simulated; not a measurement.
{"formula": "Na3CeTi2Se6", "space_group": "C2/m", "property": "magnetic ground state among collinear orders", "method": {"name": "r²SCAN", "program": "dft", "known_error": "On compounds of Ce, Yb and the actinides in our tests, it told rightly whether a magnet has a net moment or is an antiferromagnet in 29 of 41, and gave moments to 30 of 43 that have no magnetic order. Its competing phases and elements may have used any of our builds. Put on one zero, their energies agreed within 0.13 meV per atom in nine of ten, but about one magnetic run in fifty ended in another state."}, "notes": ["The moments are spins alone, and a site's is that within a sphere whose radius is about 0.4 of its atom's shortest bond.", "A label such as Se2 counts that element's sites, in the structure's order.", "The polarisation is averaged over about 0.1 eV.", "r²SCAN leaves the 4f electron of trivalent Ce at the Fermi level, which can make an insulator a metal. A partly filled 4f shell has several states in r²SCAN, and a calculation can end in one that is up to 0.1 eV per atom above the lowest.", "Without a U, r²SCAN can turn an insulating sulfide or selenide with moments into a metal, as r²SCAN did GaV₄S₈ in our tests, though most such metals had no gap in HSE06 either.", "r²SCAN can give a metal moments that are too large, or that the real one lacks, and can choose the wrong order.", "The moment on Ce is the spin alone, without the orbital moment, which opposes the spin and is usually larger."], "caution": "Some of these results are doubtful; see the notes after them.", "values": {"magnetic_order": "ferromagnetic", "kind_of_order_is_decided_in_this_method": false, "net_moment_μB_per_formula_unit": 3.0, "magnetisation_T": 0.12, "site_moments_μB": {"Ce": 0.99, "Ti": 0.88, "Se2": -0.03}, "spin_polarisation_at_fermi_level_percent": 100, "whole_band_gap_of_the_insulating_spin_eV": 1.77, "list_of_orders_from_another_structure_or_filling": [{"order": "parallel spins", "energy_meV_per_magnetic_atom": 0}, {"order": "spins opposed in none of the Ti–Ti pairs at 3.89 Å, all at 7.26 Å and all at 7.31 Å", "energy_meV_per_magnetic_atom": 0.1}, {"order": "spins opposed in 1/4 of the Ti–Ti pairs at 3.89 Å, 3/4 at 7.26 Å and half at 7.31 Å", "energy_meV_per_magnetic_atom": 3.2}, {"order": "spins opposed in half of the Ti–Ti pairs at 3.89 Å, half at 7.26 Å and none at 7.31 Å", "energy_meV_per_magnetic_atom": 6.4}, {"order": "spins opposed in all of the Ti–Ti pairs at 3.89 Å, all at 7.26 Å and none at 7.31 Å", "energy_meV_per_magnetic_atom": 6.5}]}, "structure": {"cell": {"a": 6.898, "b": 11.963, "c": 7.266, "beta": 108.25}, "sites": [["Na", "2a", 0, 0, 0], ["Na", "4g", 0, 0.3407, 0], ["Ce", "2d", 0, 0.5, 0.5], ["Ti", "4h", 0, 0.169, 0.5], ["Se", "4i", 0.2118, 0, 0.7185], ["Se", "8j", 0.2381, 0.1794, 0.2791]], "relaxed_in": "r²SCAN", "starting_structure": "a calculated one from the Alexandria database"}, "ground_state": {"method": "r²SCAN", "program": "dft", "energy_above_hull_meV_per_atom": 38}, "notes_on_the_results": {"notes": ["By their coarse meshes of k-points, the list's energies can be several meV off.", "The runs in the list of orders had another structure, spin state or filling of the orbitals than the ground state, so their energies don't measure the coupling of its spins.", "The magnetic order is undecided, since an order that lay near or below parallel spins in rougher runs has no final run on this structure. The values are for the lowest that has one.", "This is the lowest state found from 18 collinear starts. The list's distances and energies, per Ce or Ti atom, are from rougher runs with fewer k-points, on the structure to which parallel spins first relaxed. With the two compared states relaxed and with the full k-points, the best other state (spins opposed in half of the pairs at 3.89 Å, half at 7.26 Å and all at 7.31 Å) lies 7.0 meV per Ce or Ti atom higher. The list leaves out further states, from +6.5 up.", "Parallel spins gain 27 meV per Ce or Ti atom in another structure, to which an opposed order led. Much of that gain may come from another filling of the f orbitals, and not from the atoms' moves.", "Another order, which lay 0.1 meV per Ce or Ti atom above parallel spins in the rougher runs, has no final run on this state's structure. So their lead may be smaller.", "It is a half-metal, with its gap in the minority spin."]}}